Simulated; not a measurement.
{"formula": "ScFe2NiC", "space_group": "P4/mmm", "property": "plasma frequency and Fermi velocity", "method": {"name": "r²SCAN", "program": "The DFT code and BoltzTraP2 26.3.1", "known_error": "In our tests on 28 metals, its plasma frequencies missed the measured ones by 13% in the median and were mostly too high, most of all in the magnets Fe and FeSn, at 1.7 and 2.6 times the measured."}, "notes": ["BoltzTraP2 interpolated the bands from 588 irreducible k-points. The sums over the Fermi surface are at 300 K, without spin–orbit coupling. The plasma frequency is Drude's, unscreened. All electrons are taken to have one mean free path λ, which isn't calculated. Correlations that make electrons heavier are left out.", "These are the figures of the magnetic order that is given, and can change much with that order.", "The remaining notes are on the crystal's structure and ground state.", "r²SCAN puts the magnetic metals Cr, Fe and Co too low in energy beside many of their compounds, so one that has been made can seem unstable, most of all where that element is among its competing phases.", "r²SCAN can give a metal moments that are too large, or that the real one lacks, and can choose the wrong order."], "caution": "The crystal's structure or ground state is in some doubt; see the notes after the results.", "structure": {"cell": {"a": 3.899, "c": 3.877}, "sites": [["Sc", "1a", 0, 0, 0], ["Fe", "2e", 0, 0.5, 0.5], ["Ni", "1c", 0.5, 0.5, 0], ["C", "1d", 0.5, 0.5, 0.5]], "relaxed_in": "r²SCAN", "starting_structure": "a calculated one from the Alexandria database"}, "values": {"plasma_frequency_eV": 2.71, "rms_fermi_velocity_1e5_m_per_s": 2.48, "resistivity_times_mean_free_path_1e-16_ohm_m2": 19.2, "lowest_plasma_frequency_eV": 1.83, "highest_plasma_frequency_eV": 3.91, "resistivity_times_mean_free_path_along_best_axis_1e-16_ohm_m2": 9.9, "resistivity_times_mean_free_path_along_worst_axis_1e-16_ohm_m2": 36.0}, "ground_state": {"method": "r²SCAN", "program": "dft", "energy_above_hull_meV_per_atom": 190, "magnetic_order": "antiferromagnetic"}, "notes_on_the_results": {"notes": ["The plasma frequency is 1.83 eV in the ab plane and 3.91 along c, with a root mean square of 2.71. On their own k-mesh, these sums have 0.54 states per eV and atom at the Fermi level.", "The resistivity times λ is 36.0 × 10⁻¹⁶ Ω m² in the ab plane and 9.90 along c, with a harmonic mean of 19.2.", "The remaining notes are on the crystal's structure and ground state.", "In its magnetic order, a distortion shifts atoms by up to 0.02 Å, which is averaged out in the structure that is given."]}, "run_times": {"this_property": ["r²SCAN single point with band energies, 8 runs (20 atoms, 400 k-points, spin-polarised): from 21 s (bands at 100 k-points) to 2.3 min (bands at 320 k-points) on 16 vCPUs, summing to 7.5 min.", "BoltzTraP2, band interpolation and Boltzmann transport, 4 runs (20 atoms): from 7 s (18 bands, 42 irreducible k-points) to 13 s (18 bands, 588 irreducible k-points) on 4 vCPUs (AMD EPYC), summing to 36 s.", "Together these used 2.1 vCPU-hours."]}}